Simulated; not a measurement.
{"formula": "Cd2GeSiP4", "space_group": "I-4", "property": "point defect", "of": {"defect": "Al on Si's site"}, "method": {"name": "HSE06 supercell at one k-point, with the atoms held where r²SCAN left them after a search in PBEsol, and corrected for its size", "program": "VASP 6.6.1, with our DFT code for the band gap and the permittivities, and pydefect 0.10.1 for the correction", "known_error": "Only two deep acceptors' levels were checked, which were 0.06 and 0.13 eV deeper than measured."}, "notes": ["Charges from +1 to −1 were calculated, in a supercell of 48 atoms whose images lie 10.5 Å apart. There, at one mean-value k-point, away from Γ, VASP relaxed eight defect structures with PBEsol, and then, with r²SCAN, the best at each charge that the defect held. A relaxation stops, often at its first step in the second functional, once it is predicted to gain under 4 meV more in the first or 8 meV in the second, and that gain is counted. One that runs out of steps may have up to 50 meV left. The size correction (after Kumagai and Oba) uses a static permittivity of 12.5 to 12.8 by axis.", "Only the nearest neighbours are listed, so longer bonds may be left out.", "The remaining notes are on the crystal's structure and ground state.", "The gap in r²SCAN is typically 20 to 30% too narrow, by our tests."], "caution": "Some of these results are doubtful; see the notes after them.", "values": {"host_band_gap_eV": 2.08, "stable_charges": [0, -1], "transition_levels": [{"charges": "0/-1", "above_valence_band_eV": null, "below_conduction_band_eV": null}]}, "structure": {"cell": {"a": 5.728, "c": 10.65}, "sites": [["Cd", "2a", 0, 0, 0], ["Cd", "2c", 0, 0.5, 0.25], ["Ge", "2b", 0, 0, 0.5], ["Si", "2d", 0, 0.5, 0.75], ["P", "8g", 0.2101, 0.2561, 0.628]], "relaxed_in": "r²SCAN", "starting_structure": "a calculated one from the Open Quantum Materials Database"}, "ground_state": {"method": "r²SCAN", "program": "our DFT code", "energy_above_hull_meV_per_atom": 0, "magnetic_order": "none"}, "notes_on_the_results": {"notes": ["VASP then ran HSE06 on three of the defect's structures and on the perfect cell, with the atoms held. Those are the states that were stable in r²SCAN or might become so, and the hybrid hasn't tested any other charge. The valence-band top is the perfect cell's highest level, moved by r²SCAN's step from its k-point to the true top, and the gap of 2.1 eV is HSE06's by our DFT code.", "A carrier is widely spread in the hybrid. In so small a cell its exchange with itself and the size correction then make its level too deep, so that isn't settled. In our tests such acceptors came out 0.15 to 0.35 eV deeper than measured.", "As the Fermi level rises through the gap, the defect's charge goes from 0 to −1. (0/−1) isn't settled, and came out 0.13 eV above the valence-band top and 1.96 eV below the conduction-band bottom. No positive state was found to be stable in the gap (though the crossing (+1/0) lies only 0.21 eV inside the valence band).", "Counting from the valence-band top, the study from r²SCAN's energies, in the same gap, has (0/−1) shallow, about 0.032 eV from the valence-band top by a hydrogen-like model.", "At a charge of −1, it has 4 P at 2.33 Å, where Si had 4 P at 2.26 Å. At a charge of 0, with one unpaired electron and 41% of the atoms' spin on three P, it has 4 P at 2.33 to 2.37 Å, where Si had 4 P at 2.26 Å.", "At a charge of 0 a carrier has a wide orbital, which in so small a cell gains up to 0.12 eV too much by exchange with itself, so it may be bound that much less."]}, "run_times": {"this_property": ["Our DFT code, r²SCAN single point (8 atoms, 4×4×4 k-mesh): 10 s on 4 vCPUs (AMD EPYC).", "Our DFT code, HSE06 single point with band energies (8 atoms, 4×4×4 k-mesh, bands at 1 k-point): 28 s on 16 vCPUs (AMD EPYC).", "Our DFT code, r²SCAN single point with band energies (8 atoms, 5×5×5 k-mesh, bands at 4 k-points): 7 s on 4 vCPUs (AMD EPYC).", "Our DFT code, r²SCAN DFPT Γ-point phonons, permittivity and Born charges with their ground state (8 atoms, 5×5×5 k-mesh, further k-points of its own for the field's response): 30 s on 16 vCPUs (AMD EPYC).", "pydefect, finite-size charge corrections, 11 runs: 2 to 4 s each on 4 vCPUs, summing to 26 s.", "Its runs, timed or not, include those on the perfect crystal, and the semilocal search for the defect's structures."]}}